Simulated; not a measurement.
{"formula": "BeGeSb2", "space_group": "I-42d", "property": "surface energy and band edges", "of": {"face": "(0 0 1)", "terminations": ["2 Sb, with BeGe at 1.47 Å beneath it as cut", "BeGe, with 2 Sb at 1.47 Å beneath it as cut"]}, "method": {"name": "r²SCAN+rVV10 on a slab", "program": "dft"}, "notes": ["The cut breaks 5.9 Be–Sb (2.44 Å) and 5.9 Ge–Sb (2.64 Å) bonds per nm², for the two new faces together.", "The slab's two sides differ, so its energy and stress are their means, and any pair of numbers is in the order of the terminations.", "The slab is bare and stoichiometric. A learned potential (PET-OMat) chose its cut.", "The values leave out spin–orbit coupling.", "The remaining notes are on the crystal's structure and ground state.", "With spin–orbit coupling a gap in r²SCAN+rVV10 is usually too narrow, so it needn't be nearer the real one than the gap without."], "caution": "Some of these results are doubtful; see the notes after them.", "structure": {"cell": {"a": 5.845, "c": 11.744}, "sites": [["Be", "4a", 0, 0, 0], ["Ge", "4b", 0, 0, 0.5], ["Sb", "8d", 0.22, 0.25, 0.125]], "relaxed_in": "r²SCAN+rVV10", "starting_structure": "a calculated one from the Alexandria database", "slab": {"atoms": 32, "thickness_A": 23.5, "surface_cell": {"a": 5.85, "b": 5.85, "gamma": 90.0}}}, "values": {"mean_surface_energy_J_per_m2": null, "ionisation_energy_eV": null, "electron_affinity_eV": null}, "ground_state": {"method": "r²SCAN+rVV10", "program": "dft", "energy_above_hull_meV_per_atom": 15, "magnetic_order": "none"}, "notes_on_the_results": {"notes": ["As cut, the slab seems to have an electric field inside, from a polar cut or from charge that passes between its sides, and it wasn't relaxed. Another termination of this face needn't have one. Such a field tilts a slab's levels, and makes its energy depend on its thickness. So its figures are unreliable, and none is given as a value.", "The remaining notes are on the crystal's structure and ground state.", "In r²SCAN+rVV10, a gap as narrow as this crystal's is often half the real one, or less."], "on_the_method": {"known_error": "None applies, since it gives no value."}}, "run_times": {"this_property": ["The learned potential PET-OMat, first guess at the structure, which DFT may not use (8 atoms): 12 s on 4 vCPUs (AMD EPYC).", "The learned potential PET-OMat, screening and relaxations of candidate slabs, 4 runs (at most 128 atoms): from 40 s (1 face) to 4.9 min (13 faces) on 16 vCPUs (AMD EPYC), summing to 7.7 min.", "r²SCAN+rVV10 single point, 26 runs: from 14 s (16 atoms, 84 k-points) to 3.0 min (64 atoms, 40 k-points, cell with vacuum) on 16 vCPUs (AMD EPYC), summing to 24 min.", "r²SCAN+rVV10 single point, 5 runs: from 14 s (8 atoms, 150 k-points) to 31 s (16 atoms, 105 k-points) on 4 vCPUs (AMD EPYC), summing to 2.0 min.", "r²SCAN+rVV10 single point, 2 runs (8 atoms): 56 s (1,024 k-points) and 1.9 min (1,120 k-points) on 4 vCPUs.", "r²SCAN+rVV10 single point (24 atoms, 64 k-points, cell with vacuum): 44 s on 16 vCPUs (AMD EPYC).", "r²SCAN+rVV10 relaxation in a fixed cell, 11 runs (cell with vacuum): from 25 s (24 atoms, 16 k-points, 5 steps) to 3.7 min (64 atoms, 24 k-points, 4 steps) on 16 vCPUs (AMD EPYC), summing to 15 min.", "r²SCAN+rVV10 single point with band energies, 3 runs (64 atoms, cell with vacuum): from 2.3 min (15 k-points, bands at 18 k-points) to 3.4 min (40 k-points, bands at 17 k-points) on 16 vCPUs (AMD EPYC), summing to 8.1 min.", "r²SCAN+rVV10 single point with band energies, 2 runs (8 atoms, bands at 1 k-point): 7 s (75 k-points) and 10 s (5×5×5 k-mesh) on 4 vCPUs (AMD EPYC).", "HSE06 single point with band energies, 2 runs (8 atoms, 75 k-points): 16 s (bands at 2 k-points) and 23 s (bands at 3 k-points) on 16 vCPUs (AMD EPYC).", "HSE06 single point, 5 runs (cell with vacuum): from 68 s (24 atoms, 9 k-points) to 4.0 min (48 atoms, 6 k-points) on 16 vCPUs (AMD EPYC), summing to 12 min.", "r²SCAN+rVV10 relaxation in a fixed cell (24 atoms, 16 k-points, cell with vacuum, 4 steps): 1.8 min on 4 vCPUs (Intel Xeon 6975P-C).", "r²SCAN+rVV10 relaxation in a fixed cell (24 atoms, 36 k-points, cell with vacuum, 4 steps): 5 s on one H100 GPU.", "Together these used 19 vCPU-hours and 5 s of an H100.", "These runs were for 7 cuts of its faces together."]}}